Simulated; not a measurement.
{"formula": "BaYb6Si7O24", "space_group": "P2_1/m", "property": "magnetic ordering temperature, exchange couplings and magnons", "method": {"name": "r²SCAN fit to collinear orders' energies, with a classical Monte Carlo", "program": "The DFT code and UppASD 6.0.2", "known_error": "Our tests had too few crystals with such spins to give its error."}, "notes": ["These values belong to the calculated collinear order, which may well not be the real one, and another order would have others.", "The couplings are from the energies of collinear orders, with the relaxed crystal held. 63 runs were made, in cells of up to 152 atoms. The k-meshes have 12 to 24 points.", "The Curie–Weiss temperature is much rougher than an ordering temperature, and can have the wrong sign where couplings compete.", "With the same couplings, quantum spins S would have mean-field and Curie–Weiss temperatures (S + 1)/S times as large as these classical ones.", "An element's sites are numbered as they come in the structure.", "The remaining notes are on the crystal's structure and ground state.", "r²SCAN binds trivalent Yb too weakly, by about 0.6 eV for each Yb atom beyond its usual error, and divalent YbCl₂ by 0.4, in our tests against measurement. It also puts Yb's filled 4f levels too high, which narrows the gap of a compound of divalent Yb or closes it.", "Beside the open 4f shell of trivalent Ce, Eu or Yb, the gap in r²SCAN usually opens at the 4f levels, and was 4 to 8 times too narrow in our tests on five oxides.", "With spin–orbit coupling a gap in r²SCAN is usually too narrow, so it needn't be nearer the real one than the gap without.", "r²SCAN can choose the wrong magnetic order, or give one to a crystal that really has none."], "caution": "Some of these results are doubtful; see the notes after them.", "values": {"curie_temperature_K": null}, "structure": {"cell": {"a": 5.524, "b": 27.309, "c": 6.818, "beta": 107.06}, "sites": [["Ba", "2e", 0.2194, 0.25, 0.1024], ["Yb", "4f", 0.281, 0.0985, 0.4101], ["Yb", "4f", 0.3203, 0.5428, 0.8185], ["Yb", "4f", 0.3785, 0.6844, 0.2302], ["Si", "2e", 0.0414, 0.25, 0.5735], ["Si", "4f", 0.1775, 0.1126, 0.8871], ["Si", "4f", 0.2218, 0.5258, 0.2985], ["Si", "4f", 0.2519, 0.6675, 0.7022], ["O", "2e", 0.3349, 0.25, 0.7122], ["O", "2e", 0.8441, 0.25, 0.7092], ["O", "4f", -0.0047, 0.2023, 0.4211], ["O", "4f", 0.0057, 0.0646, 0.7964], ["O", "4f", 0.0077, 0.1596, 0.9001], ["O", "4f", 0.0839, 0.0255, 0.3244], ["O", "4f", 0.1212, 0.6154, 0.7234], ["O", "4f", 0.3484, 0.1236, 0.7316], ["O", "4f", 0.3598, 0.0958, 0.111], ["O", "4f", 0.3869, 0.6943, 0.9164], ["O", "4f", 0.3897, 0.5188, 0.1398], ["O", "4f", 0.3927, 0.5477, 0.5163], ["O", "4f", 0.4445, 0.6643, 0.5605]], "relaxed_in": "r²SCAN", "starting_structure": "a measured one from the Crystallography Open Database"}, "ground_state": {"method": "r²SCAN", "program": "dft", "energy_above_hull_meV_per_atom": 0, "magnetic_order": "ferrimagnetic", "kind_of_order_is_decided_in_this_method": false}, "notes_on_the_results": {"notes": ["The fit is too poor for any of the figures below to be given as a value. Such a misfit comes from couplings of more than two spins, from orbitals that are filled differently in different orders, or from longer couplings than could be fitted.", "They are fitted to E = −Σ J e·e over pairs of unit vectors, so a positive J favours parallel spins. There are 7 couplings, out to 4.7 Å, which take in those of longer bonds. Of the couplings, 3 are too small to tell from none, and taken as none. The fit misses the energies by 1.5 meV per spin, where those energies span 5.7 meV per spin. The spins are Yb1 1.0, Yb2 1.0 and Yb3 1.0 μB, by the orders' net moments. Spin–orbit coupling is left out, and the functional describes the f moments of Yb badly, so what follows may be far from the truth.", "The chief couplings in meV, each with the first atom's number of such neighbours and how their spins lie: Yb1–Yb2 −2.20 (1 at 3.41 Å, opposed), −3.60 (1 at 3.57 Å, opposed); Yb1–Yb3 +1.71 (1 at 3.51 Å, parallel); Yb2–Yb2 +2.33 (1 at 3.56 Å, parallel).", "All of one atom's couplings add up to: Yb1 +7.51, Yb2 +8.13, Yb3 +1.71 meV. In such a sum each counts as positive where it favours this order. In the model, parallel spins lie 3.9 meV per spin above this order, with the structure held.", "In the model this order is stable against every small turn, so no spiral, canting or other order lies lower.", "In a classical Monte Carlo (UppASD) it orders at 1.2 K, against 28 K in mean field. Its couplings of over a twentieth of the strongest join the spins only into chains. The Monte Carlo's figure then rests on what little holds the order together, and on the shape of the sample that was simulated, so it isn't given as a value. Whether and where the real crystal orders would also depend on quantum fluctuations and on the anisotropy, which is left out. The Curie–Weiss temperature is −7.5 K for these classical spins. In a ferrimagnet the Curie–Weiss temperature describes only the susceptibility far above the transition, and says little about the transition itself.", "Magnons, by UppASD's linear spin-wave theory without anisotropy: their band is 21 meV wide, and some spins twist almost freely, at least in one direction, so no stiffness is given for the long waves.", "The remaining notes are on the crystal's structure and ground state.", "The magnetic order is undecided, since the lowest states are too close to rank with confidence.", "The ground state's band edges weren't searched for again with spin–orbit coupling, so its gap with that may be too wide."]}, "run_times": {"this_property": ["r²SCAN single point, 63 runs (spin-polarised): from 48 s (76 atoms, 24 k-points) to 11 min (152 atoms, 12 k-points) on 16 vCPUs, summing to 3.2 h.", "UppASD, classical Heisenberg Monte Carlo temperature scan with the model's ground state and spin waves (12 spins and 14 couplings per cell, supercells of some thousands of spins): 29 s on 16 vCPUs (AMD EPYC).", "Together these used 52 vCPU-hours."]}}